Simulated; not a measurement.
{"formula": "Ba2In2O5", "space_group": "Ima2", "property": "point defect", "of": {"defect": "Sn on In's site", "site": ["In", "4a", 0, 0, 0.4952]}, "method": {"name": "r²SCAN supercell at one k-point, searched from several starting structures in PBEsol, corrected for its size, and set against HSE06's band edges", "program": "VASP 6.6.1, with our DFT code for the band edges and the permittivity, and pydefect 0.10.1 for the correction", "known_error": "Twenty donors' levels were 0.15 eV from measured ones on average, but the seven deeper than 0.1 eV were 0.4 off and the worst 1.4; formation energies were 0.5 eV off for Schottky and Frenkel pairs, nearly all in halides, and a like calculation of neutral oxygen vacancies was 0.8 eV off."}, "notes": ["Charges from +1 to −1 were calculated, in a supercell of 90 atoms whose images lie 12.6 Å apart. There, at one mean-value k-point, away from Γ, VASP relaxed nine defect structures with PBEsol, and then, with r²SCAN, the best at each charge that the defect held. A relaxation stops, often at its first step in the second functional, once it is predicted to gain under 4 meV more in the first or 8 meV in the second, and that gain is counted. One that runs out of steps may have up to 50 meV left. The size correction (after Kumagai and Oba) uses a static permittivity of 13.0 to 16.7 by axis. Of two sites it is on the one that is lowest at a charge of +1, by 0.38 eV in PBEsol. Its other charges were started only there, and on another site its levels may differ.", "Only the nearest neighbours are listed, so longer bonds may be left out.", "The remaining notes are on the crystal's structure and ground state.", "The gap of an oxide of Zn, Cd, In or tetravalent Sn in r²SCAN is often half the real one."], "caution": "Some of these results are doubtful; see the notes after them.", "structure": {"cell": {"a": 16.709, "b": 6.135, "c": 5.983}, "sites": [["Ba", "8c", 0.1089, 0.0153, 0], ["In", "4a", 0, 0, 0.4952], ["In", "4b", 0.25, 0.5633, 0.0263], ["O", "4b", 0.25, 0.6332, 0.3687], ["O", "8c", 0.0081, 0.7459, 0.2488], ["O", "8c", 0.1371, 0.0537, 0.4742]], "relaxed_in": "r²SCAN", "starting_structure": "a calculated one from the Materials Project"}, "values": {"host_band_gap_eV": 2.19, "stable_charges": [1, 0], "further_charges_may_be_stable": true, "transition_levels": [{"charges": "+1/0", "above_valence_band_eV": 2.17, "below_conduction_band_eV": 0.02, "kind": "shallow donor"}], "formation_energy_with_fermi_level_at_valence_band_top_eV": {"+1": -1.38, "0": 0.79}, "formation_energy_with_fermi_level_in_mid_gap_eV": -0.28, "growth_for_these_energies": {"favours_the_defect": "most", "chemical_potentials_from_elements_at_0_K_eV": {"Sn": -0.6, "In": -0.01}, "in_equilibrium_with": ["solid BaIn₂O₄ from OQMD", "solid BaIn₇ (structure by analogy)", "solid Ba₂SnO₄ from the Materials Project"]}}, "ground_state": {"method": "r²SCAN", "program": "our DFT code", "energy_above_hull_meV_per_atom": 1, "magnetic_order": "none"}, "notes_on_the_results": {"notes": ["Aligned by the mean electrostatic potential, HSE06's valence-band top lies 0.57 eV below r²SCAN's, and its conduction-band bottom 0.23 eV above r²SCAN's, whose gap is 1.38 eV with the supercell's settings. Unless it is said below, a deep level stays put while those edges move, so its depth changes by that edge's shift.", "The level (+1/0) is shallow: no deeper state of its electron was found by a search that began in PBEsol, and a hydrogen-like model with a calculated band mass of 0.28 free-electron masses binds it by roughly 0.019 eV.", "At a charge of +1, it has 6 O at 2.06 to 2.20 Å, where In had 6 O at 2.14 to 2.32 Å.", "These energies put the crystal 1 meV per atom above its competing phases of other formulas, which is within the functional's error, so it is taken as level with them, which narrows the chemical potentials' range or fixes them.", "At a charge of −1 the extra electrons spread widely from each of the search's usual starting structures that settled in PBEsol, whose conduction band lies too low. So four distorted starting structures were relaxed again at a k-point where that band lies 0.65 eV higher. None gave a settled structure with those electrons localised in the gap. A DX centre isn't ruled out.", "O₂ is taken as no richer than at 1000 K and 1 bar, and all else is at 0 K. With the Fermi level less than 1.38 eV above the valence-band top its energy is below zero, so it would form until it had pushed the Fermi level back.", "The remaining notes are on the crystal's structure and ground state.", "Learned potentials relaxed some other structures of this formula and put them higher, and DFT didn't calculate them, so one may still be lower."]}, "run_times": {"this_property": ["Our DFT code, r²SCAN single point (18 atoms, 32 k-points): 19 s on 4 vCPUs (Intel Xeon Platinum 8375C).", "Our DFT code, HSE06 single point (18 atoms, 64 k-points): 1.8 min on 16 vCPUs (AMD EPYC).", "Our DFT code, r²SCAN single point with band energies (18 atoms, 64 k-points, bands at 4 k-points): 21 s on 4 vCPUs (AMD EPYC).", "Our DFT code, r²SCAN DFPT Γ-point phonons, permittivity and Born charges with their ground state (18 atoms, 72 k-points, further k-points of its own for the field's response): 2.1 min on 16 vCPUs (Intel Xeon).", "pydefect, finite-size charge corrections, 8 runs: 2 to 3 s each on 4 vCPUs (AMD EPYC), summing to 17 s.", "Its runs, timed or not, include those on the perfect crystal, and any on an element, but not those behind its hull of competing phases."]}}